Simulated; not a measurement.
{"formula": "NaMnAs", "space_group": "P4/nmm", "property": "dielectric response", "method": {"name": "r²SCAN finite displacements for the vibrations and the Born charges, by forces and Berry phases, and HSE06 perturbation theory for the electronic permittivity, at 0 K, in its magnetic order", "program": "dft", "known_error": "In our tests of this method on magnetic insulators in which HSE06 gave a value, most of them with a U, the electronic permittivity was typically 5% from the measured one (12 crystals, whose mean errors reached 10%), and the static one typically 7% (15, many measured at room temperature, whose mean errors reached 21%)."}, "notes": ["Perturbation theory here doesn't take r²SCAN with spin, so the electronic permittivity is HSE06's, on the same structure.", "The indices and the reflectance, at normal incidence, hold well below the gap and above the vibrations, and the polarisability is by Clausius and Mossotti's relation. A single permittivity is a mean over directions, and the single index and the reflectance follow from the mean electronic permittivity. The principal indices are listed lowest first, and the birefringence is their spread.", "Tensors have x along a and y in the plane of a and b, and a Born tensor is that of the atom at its site's listed position, with a row for each direction of the field.", "The listed frequencies are harmonic, at Γ and transverse, with each degenerate set given once. Stability away from Γ wasn't calculated.", "The remaining notes are on the crystal's structure and ground state.", "r²SCAN can choose the wrong magnetic order, or give one to a crystal that really has none."], "caution": "Some of these results are doubtful; see the notes after them.", "structure": {"origin_choice": 2, "cell": {"a": 4.178, "c": 7.042}, "sites": [["Na", "2c", 0.25, 0.25, 0.3561], ["Mn", "2a", 0.75, 0.25, 0], ["As", "2c", 0.25, 0.25, 0.7877]], "relaxed_in": "r²SCAN", "starting_structure": "a measured one from the Crystallography Open Database"}, "values": {"static_permittivity": 11.9, "electronic_permittivity": 7.68, "ionic_permittivity": 4.25, "refractive_index": 2.77, "principal_refractive_indices": [2.496, 2.9, 2.9], "birefringence": 0.404, "reflectance_below_the_gap": 0.221, "electronic_polarisability_Å3_per_formula_unit": 10.1, "static_permittivity_tensor": [[13.1, 0, 0], [0, 13.1, 0], [0, 0, 9.64]], "electronic_permittivity_tensor": [[8.41, 0, 0], [0, 8.41, 0], [0, 0, 6.23]], "born_charges_e": [{"site": "Na", "mean": 1.23, "tensor": [[1.13, 0, 0], [0, 1.13, 0], [0, 0, 1.42]]}, {"site": "Mn", "mean": 0.94, "tensor": [[1.29, 0, 0], [0, 1.29, 0], [0, 0, 0.22]]}, {"site": "As", "mean": -2.16, "tensor": [[-2.42, 0, 0], [0, -2.42, 0], [0, 0, -1.65]]}], "infrared_active_frequencies_cm-1": [126, 169, 210, 248], "permittivity_that_each_adds": [1.75, 1.1, 1.36, 0.03], "other_optical_frequencies_cm-1": [110, 145, 168, 174, 180, 217], "highest_polar_longitudinal_frequency_cm-1": 251}, "ground_state": {"method": "r²SCAN", "program": "dft", "energy_above_hull_meV_per_atom": 0, "magnetic_order": "antiferromagnetic"}, "notes_on_the_results": {"notes": ["Of the 4.25 that the ions add to the mean permittivity, 1.75 comes from the vibration at 126 cm⁻¹ (kinetic energy 84% Na), 1.36 from that at 210 cm⁻¹ (54% Mn and 45% As) and 1.10 from that at 169 cm⁻¹ (82% Na and 16% As). The polar vibrations' mean frequency, weighted by what each adds and taken over inverse squares, is 154 cm⁻¹.", "The lowest optical vibration's kinetic energy is 68% As, 20% Mn and 12% Na, and the highest one's 63% Mn and 35% As.", "Where the gap without exact exchange is narrow or closed, as it is here, HSE06's electronic permittivity can be far off.", "Whether it has a gap depends on its magnetic state, since it is a metal in at least one other that was tried.", "The structure's symmetry forbids piezoelectricity.", "For comparison, the crystal was relaxed again and calculated wholly in PBEsol, with a U of 3.9 eV on Mn. Its volume there is 4.3% larger. Its gap on the k-mesh is then 0.96 eV. That gives a mean electronic permittivity of 9.03 and a static one of 14.8, with the lowest vibration at 108 cm⁻¹. That relaxation, and any run in PBEsol with phonons or Berry phases, count in this record's times, but not in its values.", "The remaining notes are on the crystal's structure and ground state.", "Without a U, the gap in r²SCAN of a compound with moments on an open d shell can be several times too narrow."]}, "run_times": {"this_property": ["r²SCAN finite-difference Γ-point phonons with their ground state (6 atoms, 192 k-points, spin-polarised): 67 s on 16 vCPUs (AMD EPYC).", "r²SCAN single point with Berry-phase polarisation, 6 runs (6 atoms, 486 k-points, spin-polarised): 20 to 34 s each on 4 vCPUs (AMD EPYC), summing to 3.0 min.", "r²SCAN single point with Berry-phase polarisation, 3 runs (6 atoms, 486 k-points, spin-polarised): 14 to 23 s each on 16 vCPUs (AMD EPYC), summing to 59 s.", "HSE06 single point (6 atoms, 64 k-points, spin-polarised): 22 s on 16 vCPUs (AMD EPYC).", "HSE06 DFPT permittivity and Born charges with their ground state (6 atoms, 64 k-points, further k-points of its own for the field's response, spin-polarised): 6.4 min on 16 vCPUs (AMD EPYC).", "PBEsol+U single point, 3 runs (6 atoms, spin-polarised): from 6 s (72 k-points) to 11 s (294 k-points) on 4 vCPUs (AMD EPYC), summing to 27 s.", "PBEsol+U relaxation, 2 runs (6 atoms, spin-polarised): 10 s (72 k-points, 5 steps) and 11 s (150 k-points, 4 steps) on 4 vCPUs (AMD EPYC).", "PBEsol+U single point with band energies, 2 runs (6 atoms, 294 k-points, spin-polarised): 10 s (bands at 3 k-points) and 18 s (bands at 108 k-points) on 4 vCPUs (AMD EPYC).", "PBEsol+U DFPT Γ-point phonons, permittivity and Born charges with their ground state (6 atoms, 150 k-points, 847-point k-mesh for the density and further k-points of its own for the field's response, spin-polarised): 83 s on 16 vCPUs (AMD EPYC).", "Together these used 3.0 vCPU-hours."]}}